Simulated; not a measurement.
{"formula": "CaLaCo2", "space_group": "Amm2", "property": "plasma frequency and Fermi velocity", "method": {"name": "r²SCAN", "program": "The DFT code and BoltzTraP2 26.3.1", "known_error": "In our tests on 28 metals, its plasma frequencies missed the measured ones by 13% in the median and were mostly too high, most of all in the magnets Fe and FeSn, at 1.7 and 2.6 times the measured."}, "notes": ["BoltzTraP2 interpolated the bands from 824 irreducible k-points. The sums over the Fermi surface are at 300 K, without spin–orbit coupling, averaged over magnetic domains. The plasma frequency is Drude's, unscreened. All electrons are taken to have one mean free path λ, which isn't calculated. Correlations that make electrons heavier are left out.", "These are the figures of the magnetic order that is given, and can change much with that order.", "The remaining notes are on the crystal's structure and ground state.", "r²SCAN puts the magnetic metals Cr, Fe and Co too low in energy beside many of their compounds, so one that has been made can seem unstable, most of all where that element is among its competing phases.", "r²SCAN can give a metal moments that are too large, or that the real one lacks, and can choose the wrong order."], "caution": "The crystal's structure or ground state is in some doubt; see the notes after the results.", "structure": {"cell": {"a": 4.003, "b": 4.364, "c": 10.744}, "sites": [["Ca", "2a", 0, 0, 0], ["La", "2b", 0.5, 0, 0.2813], ["Co", "2a", 0, 0, 0.6904], ["Co", "2b", 0.5, 0, 0.5954]], "relaxed_in": "r²SCAN", "starting_structure": "a calculated one from the Alexandria database"}, "values": {"plasma_frequency_eV": 1.55, "rms_fermi_velocity_1e5_m_per_s": 2.23, "resistivity_times_mean_free_path_1e-16_ohm_m2": 49.3, "lowest_plasma_frequency_eV": 1.28, "highest_plasma_frequency_eV": 1.69, "resistivity_times_mean_free_path_along_best_axis_1e-16_ohm_m2": 40.6, "resistivity_times_mean_free_path_along_worst_axis_1e-16_ohm_m2": 70.9}, "ground_state": {"method": "r²SCAN", "program": "dft", "energy_above_hull_meV_per_atom": 154, "magnetic_order": "antiferromagnetic"}, "notes_on_the_results": {"notes": ["The plasma frequency is 1.69 eV along a, 1.65 along c and 1.28 along b, with a root mean square of 1.55. On their own k-mesh, these sums have 0.43 states per eV and atom at the Fermi level.", "The resistivity times λ is 40.6 × 10⁻¹⁶ Ω m² along c, 45.4 along a and 70.9 along b, with a harmonic mean of 49.3.", "The remaining notes are on the crystal's structure and ground state.", "In its magnetic order, a distortion shifts atoms by up to 0.03 Å, which is averaged out in the structure that is given."]}, "run_times": {"this_property": ["r²SCAN single point with band energies, 6 runs (8 atoms, 486 k-points, spin-polarised): from 31 s (bands at 117 k-points) to 1.7 min (bands at 320 k-points) on 16 vCPUs, summing to 6.3 min.", "BoltzTraP2, band interpolation and Boltzmann transport, 3 runs (8 atoms, 10 bands): from 4 s (117 irreducible k-points) to 6 s (824 irreducible k-points) on 4 vCPUs (AMD EPYC), summing to 14 s.", "Together these used 1.7 vCPU-hours."]}}